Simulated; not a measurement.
{"series": "A free film of a compound in the phase monoclinic (P2₁/c) with (111) faces, 3 layers of cations thick, at its crystal's own lattice, with 4 × (O replaced by 2 F) on each face of the cell", "what_changes": "the compound", "about": "These values are gathered from the members' own records, and the series may have further members that aren't given here. A pair of members is compared in the methods that have both. The methods disagree on it if two put it in opposite orders, each by more than any stated margin, and it's otherwise too close to tell if one is within that margin. Signs are counted likewise. A percentage is null where the mean size is within the margin. Agreement between methods doesn't show that they're right.", "quantities": [{"quantity": "the mean surface energy of its two faces, against free HF and H2O at 0 K, in J/m²", "methods_and_checks": ["Single points, in VASP unless another code is named, on r²SCAN+rVV10 structures that the learned potential PET-MAD searched, at 0 K with static nuclei. One-shot HSE06 is HSE06's energy and levels on r²SCAN+rVV10's orbitals, without self-consistency. It hasn't been checked against measurements. A search with twice the effort, from another seed, found a lower form, by over 0.02 J/m², in 3 of 34 films with an ending or moved ions that keep their phase. The largest gain was 0.09 J/m², or 8% of their mean surface energy. The records give the forms so found, but a film with no such start may have missed as much."], "members": [{"member": "HfO2", "note": "It was cut through a plane of cations, which left at least one face grooved or stepped, with its outer plane only partly filled. Its layers here are equal groups of cations in order of their heights as cut, and one may span two planes. It's so thin that our marks say little about its phase. It lies on another cut of the crystal than the one that breaks the fewest bonds, on which it ended higher or left its phase. Like films may lie on either cut, and a difference between them can be mainly due to that. The bare film that its change counts from lies on another cut of the crystal, so that change includes rearranging the film from one cut to the other. Its cut leaves two unlike faces.", "r²SCAN+rVV10": -0.821, "r²SCAN": -1.006, "PBEsol": -0.794, "LDA": -0.848, "one-shot HSE06": -0.911, "HSE06": -0.917}, {"member": "ZrO2", "note": "It was cut through a plane of cations, which left at least one face grooved or stepped, with its outer plane only partly filled. Its layers here are equal groups of cations in order of their heights as cut, and one may span two planes. It's so thin that our marks say little about its phase. It lies on another cut of the crystal than the one that breaks the fewest bonds, on which it ended higher or left its phase. Like films may lie on either cut, and a difference between them can be mainly due to that. The bare film that its change counts from lies on another cut of the crystal, so that change includes rearranging the film from one cut to the other. Its cut leaves two unlike faces.", "r²SCAN+rVV10": -0.902, "r²SCAN": -1.07, "PBEsol": -0.86, "LDA": -0.907, "one-shot HSE06": -0.979, "HSE06": -0.985}, {"member": "Hf0.5Zr0.5O2", "note": "It was cut through a plane of cations, which left at least one face grooved or stepped, with its outer plane only partly filled. Its layers here are equal groups of cations in order of their heights as cut, and one may span two planes. It's so thin that our marks say little about its phase. It lies on another cut of the crystal than the one that breaks the fewest bonds, on which it ended higher or left its phase. Like films may lie on either cut, and a difference between them can be mainly due to that. The bare film that its change counts from lies on another cut of the crystal, so that change includes rearranging the film from one cut to the other. Its cut leaves two unlike faces.", "r²SCAN+rVV10": -0.868, "r²SCAN": -1.045, "PBEsol": -0.83, "LDA": -0.883, "one-shot HSE06": -0.949, "HSE06": -0.955}], "agreement": {"margin": 0.02, "all methods": {"on_each_member's_sign": {"agree": 3, "disagree": 0}, "on_each_pair's_order": {"agree": 3, "disagree": 0}}, "r²SCAN against r²SCAN+rVV10": {"on_each_member's_sign": {"agree": 3, "disagree": 0}, "on_each_pair's_order": {"agree": 3, "disagree": 0}, "mean_difference": -0.177, "mean_absolute_difference_as_percent_of_the_mean_size": 20.5, "mean_absolute_difference_in_changes_between_members_as_percent_of_their_mean_size": 21.0}, "PBEsol against r²SCAN+rVV10": {"on_each_member's_sign": {"agree": 3, "disagree": 0}, "on_each_pair's_order": {"agree": 3, "disagree": 0}, "mean_difference": 0.0357, "mean_absolute_difference_as_percent_of_the_mean_size": 4.1, "mean_absolute_difference_in_changes_between_members_as_percent_of_their_mean_size": 18.5}, "LDA against r²SCAN+rVV10": {"on_each_member's_sign": {"agree": 3, "disagree": 0}, "on_each_pair's_order": {"agree": 3, "disagree": 0}, "mean_difference": -0.0157, "mean_absolute_difference_as_percent_of_the_mean_size": 1.8, "mean_absolute_difference_in_changes_between_members_as_percent_of_their_mean_size": 27.2}, "one-shot HSE06 against r²SCAN+rVV10": {"on_each_member's_sign": {"agree": 3, "disagree": 0}, "on_each_pair's_order": {"agree": 3, "disagree": 0}, "mean_difference": -0.0827, "mean_absolute_difference_as_percent_of_the_mean_size": 9.6, "mean_absolute_difference_in_changes_between_members_as_percent_of_their_mean_size": 16.0}, "HSE06 against r²SCAN+rVV10": {"on_each_member's_sign": {"agree": 3, "disagree": 0}, "on_each_pair's_order": {"agree": 3, "disagree": 0}, "mean_difference": -0.0887, "mean_absolute_difference_as_percent_of_the_mean_size": 10.3, "mean_absolute_difference_in_changes_between_members_as_percent_of_their_mean_size": 16.0}}}, {"quantity": "the film's energy over the compound's usual crystal, against free HF and H2O at 0 K, in meV per cation", "methods_and_checks": ["Single points, in VASP unless another code is named, on r²SCAN+rVV10 structures that the learned potential PET-MAD searched, at 0 K with static nuclei. One-shot HSE06 is HSE06's energy and levels on r²SCAN+rVV10's orbitals, without self-consistency. It hasn't been checked against measurements. A search with twice the effort, from another seed, found a lower form, by over 0.02 J/m², in 3 of 34 films with an ending or moved ions that keep their phase. The largest gain was 0.09 J/m², or 8% of their mean surface energy. The records give the forms so found, but a film with no such start may have missed as much."], "members": [{"member": "HfO2", "note": "It was cut through a plane of cations, which left at least one face grooved or stepped, with its outer plane only partly filled. Its layers here are equal groups of cations in order of their heights as cut, and one may span two planes. It's so thin that our marks say little about its phase. It lies on another cut of the crystal than the one that breaks the fewest bonds, on which it ended higher or left its phase. Like films may lie on either cut, and a difference between them can be mainly due to that. The bare film that its change counts from lies on another cut of the crystal, so that change includes rearranging the film from one cut to the other. Its cut leaves two unlike faces.", "r²SCAN+rVV10": -415.2, "r²SCAN": -508.7, "PBEsol": -401.5, "LDA": -428.7, "one-shot HSE06": -460.5, "HSE06": -463.5}, {"member": "ZrO2", "note": "It was cut through a plane of cations, which left at least one face grooved or stepped, with its outer plane only partly filled. Its layers here are equal groups of cations in order of their heights as cut, and one may span two planes. It's so thin that our marks say little about its phase. It lies on another cut of the crystal than the one that breaks the fewest bonds, on which it ended higher or left its phase. Like films may lie on either cut, and a difference between them can be mainly due to that. The bare film that its change counts from lies on another cut of the crystal, so that change includes rearranging the film from one cut to the other. Its cut leaves two unlike faces.", "r²SCAN+rVV10": -463.6, "r²SCAN": -550.1, "PBEsol": -442.0, "LDA": -466.3, "one-shot HSE06": -503.2, "HSE06": -506.2}, {"member": "Hf0.5Zr0.5O2", "note": "It was cut through a plane of cations, which left at least one face grooved or stepped, with its outer plane only partly filled. Its layers here are equal groups of cations in order of their heights as cut, and one may span two planes. It's so thin that our marks say little about its phase. It lies on another cut of the crystal than the one that breaks the fewest bonds, on which it ended higher or left its phase. Like films may lie on either cut, and a difference between them can be mainly due to that. The bare film that its change counts from lies on another cut of the crystal, so that change includes rearranging the film from one cut to the other. Its cut leaves two unlike faces.", "r²SCAN+rVV10": -442.4, "r²SCAN": -532.6, "PBEsol": -423.2, "LDA": -449.9, "one-shot HSE06": -483.5, "HSE06": -486.5}], "agreement": {"margin": 3.0, "all methods": {"on_each_member's_sign": {"agree": 3, "disagree": 0}, "on_each_pair's_order": {"agree": 3, "disagree": 0}}, "r²SCAN against r²SCAN+rVV10": {"on_each_member's_sign": {"agree": 3, "disagree": 0}, "on_each_pair's_order": {"agree": 3, "disagree": 0}, "mean_difference": -90.1, "mean_absolute_difference_as_percent_of_the_mean_size": 20.5, "mean_absolute_difference_in_changes_between_members_as_percent_of_their_mean_size": 14.5}, "PBEsol against r²SCAN+rVV10": {"on_each_member's_sign": {"agree": 3, "disagree": 0}, "on_each_pair's_order": {"agree": 3, "disagree": 0}, "mean_difference": 18.2, "mean_absolute_difference_as_percent_of_the_mean_size": 4.1, "mean_absolute_difference_in_changes_between_members_as_percent_of_their_mean_size": 16.3}, "LDA against r²SCAN+rVV10": {"on_each_member's_sign": {"agree": 3, "disagree": 0}, "on_each_pair's_order": {"agree": 3, "disagree": 0}, "mean_difference": -7.9, "mean_absolute_difference_as_percent_of_the_mean_size": 1.8, "mean_absolute_difference_in_changes_between_members_as_percent_of_their_mean_size": 22.3}, "one-shot HSE06 against r²SCAN+rVV10": {"on_each_member's_sign": {"agree": 3, "disagree": 0}, "on_each_pair's_order": {"agree": 3, "disagree": 0}, "mean_difference": -42.0, "mean_absolute_difference_as_percent_of_the_mean_size": 9.5, "mean_absolute_difference_in_changes_between_members_as_percent_of_their_mean_size": 11.8}, "HSE06 against r²SCAN+rVV10": {"on_each_member's_sign": {"agree": 3, "disagree": 0}, "on_each_pair's_order": {"agree": 3, "disagree": 0}, "mean_difference": -45.0, "mean_absolute_difference_as_percent_of_the_mean_size": 10.2, "mean_absolute_difference_in_changes_between_members_as_percent_of_their_mean_size": 11.8}}}, {"quantity": "the film's gap, in eV", "methods_and_checks": ["Single points, in VASP unless another code is named, on r²SCAN+rVV10 structures that the learned potential PET-MAD searched, at 0 K with static nuclei. One-shot HSE06 is HSE06's energy and levels on r²SCAN+rVV10's orbitals, without self-consistency. The crystals' ionisation energies in HSE06, one-shot or self-consistent, against 9 from photoemission on oxides and GaN: 7% off on average (our mark is 10%), and 3 are too large in size; the changes between them are 71% off (mark 50%), and 24 of 27 go the right way. This missed our marks. A search with twice the effort, from another seed, found a lower form, by over 0.02 J/m², in 3 of 34 films with an ending or moved ions that keep their phase. The largest gain was 0.09 J/m², or 8% of their mean surface energy. The records give the forms so found, but a film with no such start may have missed as much. One-shot gaps are wider than self-consistent ones by 10% in TiO2, 32% in CeO2, and within 5% of them in our other compounds that had both."], "members": [{"member": "HfO2", "note": "It was cut through a plane of cations, which left at least one face grooved or stepped, with its outer plane only partly filled. Its layers here are equal groups of cations in order of their heights as cut, and one may span two planes. It's so thin that our marks say little about its phase. It lies on another cut of the crystal than the one that breaks the fewest bonds, on which it ended higher or left its phase. Like films may lie on either cut, and a difference between them can be mainly due to that. The bare film that its change counts from lies on another cut of the crystal, so that change includes rearranging the film from one cut to the other. Its cut leaves two unlike faces.", "r²SCAN+rVV10": 5.34, "one-shot HSE06": 6.61, "HSE06": 6.51}, {"member": "ZrO2", "note": "It was cut through a plane of cations, which left at least one face grooved or stepped, with its outer plane only partly filled. Its layers here are equal groups of cations in order of their heights as cut, and one may span two planes. It's so thin that our marks say little about its phase. It lies on another cut of the crystal than the one that breaks the fewest bonds, on which it ended higher or left its phase. Like films may lie on either cut, and a difference between them can be mainly due to that. The bare film that its change counts from lies on another cut of the crystal, so that change includes rearranging the film from one cut to the other. Its cut leaves two unlike faces.", "r²SCAN+rVV10": 4.86, "one-shot HSE06": 6.11, "HSE06": 6.01}, {"member": "Hf0.5Zr0.5O2", "note": "It was cut through a plane of cations, which left at least one face grooved or stepped, with its outer plane only partly filled. Its layers here are equal groups of cations in order of their heights as cut, and one may span two planes. It's so thin that our marks say little about its phase. It lies on another cut of the crystal than the one that breaks the fewest bonds, on which it ended higher or left its phase. Like films may lie on either cut, and a difference between them can be mainly due to that. The bare film that its change counts from lies on another cut of the crystal, so that change includes rearranging the film from one cut to the other. Its cut leaves two unlike faces.", "r²SCAN+rVV10": 4.97, "one-shot HSE06": 6.24, "HSE06": 6.13}], "agreement": {"margin": 0.05, "all methods": {"on_each_member's_sign": {"agree": 3, "disagree": 0}, "on_each_pair's_order": {"agree": 3, "disagree": 0}}, "one-shot HSE06 against r²SCAN+rVV10": {"on_each_member's_sign": {"agree": 3, "disagree": 0}, "on_each_pair's_order": {"agree": 3, "disagree": 0}, "mean_difference": 1.26, "mean_absolute_difference_as_percent_of_the_mean_size": 25.0, "mean_absolute_difference_in_changes_between_members_as_percent_of_their_mean_size": 4.2}, "HSE06 against r²SCAN+rVV10": {"on_each_member's_sign": {"agree": 3, "disagree": 0}, "on_each_pair's_order": {"agree": 3, "disagree": 0}, "mean_difference": 1.16, "mean_absolute_difference_as_percent_of_the_mean_size": 22.9, "mean_absolute_difference_in_changes_between_members_as_percent_of_their_mean_size": 4.2}}}, {"quantity": "the crystal's ionisation energy through the film's faces, as their mean, in eV", "methods_and_checks": ["Single points, in VASP unless another code is named, on r²SCAN+rVV10 structures that the learned potential PET-MAD searched, at 0 K with static nuclei. One-shot HSE06 is HSE06's energy and levels on r²SCAN+rVV10's orbitals, without self-consistency. The crystals' ionisation energies in HSE06, one-shot or self-consistent, against 9 from photoemission on oxides and GaN: 7% off on average (our mark is 10%), and 3 are too large in size; the changes between them are 71% off (mark 50%), and 24 of 27 go the right way. This missed our marks. A search with twice the effort, from another seed, found a lower form, by over 0.02 J/m², in 3 of 34 films with an ending or moved ions that keep their phase. The largest gain was 0.09 J/m², or 8% of their mean surface energy. The records give the forms so found, but a film with no such start may have missed as much. One-shot gaps are wider than self-consistent ones by 10% in TiO2, 32% in CeO2, and within 5% of them in our other compounds that had both."], "members": [{"member": "HfO2", "note": "It was cut through a plane of cations, which left at least one face grooved or stepped, with its outer plane only partly filled. Its layers here are equal groups of cations in order of their heights as cut, and one may span two planes. It's so thin that our marks say little about its phase. It lies on another cut of the crystal than the one that breaks the fewest bonds, on which it ended higher or left its phase. Like films may lie on either cut, and a difference between them can be mainly due to that. The bare film that its change counts from lies on another cut of the crystal, so that change includes rearranging the film from one cut to the other. Its cut leaves two unlike faces.", "r²SCAN+rVV10": 9.05, "one-shot HSE06": 9.78, "HSE06": 9.89}, {"member": "ZrO2", "note": "It was cut through a plane of cations, which left at least one face grooved or stepped, with its outer plane only partly filled. Its layers here are equal groups of cations in order of their heights as cut, and one may span two planes. It's so thin that our marks say little about its phase. It lies on another cut of the crystal than the one that breaks the fewest bonds, on which it ended higher or left its phase. Like films may lie on either cut, and a difference between them can be mainly due to that. The bare film that its change counts from lies on another cut of the crystal, so that change includes rearranging the film from one cut to the other. Its cut leaves two unlike faces.", "r²SCAN+rVV10": 9.0, "one-shot HSE06": 9.73, "HSE06": 9.83}, {"member": "Hf0.5Zr0.5O2", "note": "It was cut through a plane of cations, which left at least one face grooved or stepped, with its outer plane only partly filled. Its layers here are equal groups of cations in order of their heights as cut, and one may span two planes. It's so thin that our marks say little about its phase. It lies on another cut of the crystal than the one that breaks the fewest bonds, on which it ended higher or left its phase. Like films may lie on either cut, and a difference between them can be mainly due to that. The bare film that its change counts from lies on another cut of the crystal, so that change includes rearranging the film from one cut to the other. Its cut leaves two unlike faces.", "r²SCAN+rVV10": 9.07, "one-shot HSE06": 9.8, "HSE06": 9.9}], "agreement": {"margin": 0.05, "all methods": {"on_each_member's_sign": {"agree": 3, "disagree": 0}, "on_each_pair's_order": {"agree": 1, "disagree": 0, "too_close_to_tell": 2}}, "one-shot HSE06 against r²SCAN+rVV10": {"on_each_member's_sign": {"agree": 3, "disagree": 0}, "on_each_pair's_order": {"agree": 1, "disagree": 0, "too_close_to_tell": 2}, "mean_difference": 0.73, "mean_absolute_difference_as_percent_of_the_mean_size": 8.1, "mean_absolute_difference_in_changes_between_members_as_percent_of_their_mean_size": null}, "HSE06 against r²SCAN+rVV10": {"on_each_member's_sign": {"agree": 3, "disagree": 0}, "on_each_pair's_order": {"agree": 1, "disagree": 0, "too_close_to_tell": 2}, "mean_difference": 0.833, "mean_absolute_difference_as_percent_of_the_mean_size": 9.2, "mean_absolute_difference_in_changes_between_members_as_percent_of_their_mean_size": null}}}, {"quantity": "the energy of the change from the bare film, against free HF and H2O at 0 K, in eV for each (O replaced by 2 F)", "methods_and_checks": ["Single points, in VASP unless another code is named, on r²SCAN+rVV10 structures that the learned potential PET-MAD searched, at 0 K with static nuclei. One-shot HSE06 is HSE06's energy and levels on r²SCAN+rVV10's orbitals, without self-consistency. It hasn't been checked against measurements. A search with twice the effort, from another seed, found a lower form, by over 0.02 J/m², in 3 of 34 films with an ending or moved ions that keep their phase. The largest gain was 0.09 J/m², or 8% of their mean surface energy. The records give the forms so found, but a film with no such start may have missed as much."], "members": [{"member": "HfO2", "note": "It was cut through a plane of cations, which left at least one face grooved or stepped, with its outer plane only partly filled. Its layers here are equal groups of cations in order of their heights as cut, and one may span two planes. It's so thin that our marks say little about its phase. It lies on another cut of the crystal than the one that breaks the fewest bonds, on which it ended higher or left its phase. Like films may lie on either cut, and a difference between them can be mainly due to that. The bare film that its change counts from lies on another cut of the crystal, so that change includes rearranging the film from one cut to the other. Its cut leaves two unlike faces.", "r²SCAN+rVV10": -1.916, "r²SCAN": -1.876, "PBEsol": -1.651, "LDA": -1.876, "one-shot HSE06": -1.702, "HSE06": -1.704}, {"member": "ZrO2", "note": "It was cut through a plane of cations, which left at least one face grooved or stepped, with its outer plane only partly filled. Its layers here are equal groups of cations in order of their heights as cut, and one may span two planes. It's so thin that our marks say little about its phase. It lies on another cut of the crystal than the one that breaks the fewest bonds, on which it ended higher or left its phase. Like films may lie on either cut, and a difference between them can be mainly due to that. The bare film that its change counts from lies on another cut of the crystal, so that change includes rearranging the film from one cut to the other. Its cut leaves two unlike faces.", "r²SCAN+rVV10": -1.883, "r²SCAN": -1.845, "PBEsol": -1.639, "LDA": -1.857, "one-shot HSE06": -1.701, "HSE06": -1.705}, {"member": "Hf0.5Zr0.5O2", "note": "It was cut through a plane of cations, which left at least one face grooved or stepped, with its outer plane only partly filled. Its layers here are equal groups of cations in order of their heights as cut, and one may span two planes. It's so thin that our marks say little about its phase. It lies on another cut of the crystal than the one that breaks the fewest bonds, on which it ended higher or left its phase. Like films may lie on either cut, and a difference between them can be mainly due to that. The bare film that its change counts from lies on another cut of the crystal, so that change includes rearranging the film from one cut to the other. Its cut leaves two unlike faces.", "r²SCAN+rVV10": -1.901, "r²SCAN": -1.863, "PBEsol": -1.646, "LDA": -1.869, "one-shot HSE06": -1.703, "HSE06": -1.705}], "agreement": {"margin": 0.03, "all methods": {"on_each_member's_sign": {"agree": 3, "disagree": 0}, "on_each_pair's_order": {"agree": 0, "disagree": 0, "too_close_to_tell": 3}}, "r²SCAN against r²SCAN+rVV10": {"on_each_member's_sign": {"agree": 3, "disagree": 0}, "on_each_pair's_order": {"agree": 1, "disagree": 0, "too_close_to_tell": 2}, "mean_difference": 0.0387, "mean_absolute_difference_as_percent_of_the_mean_size": 2.0, "mean_absolute_difference_in_changes_between_members_as_percent_of_their_mean_size": null}, "PBEsol against r²SCAN+rVV10": {"on_each_member's_sign": {"agree": 3, "disagree": 0}, "on_each_pair's_order": {"agree": 0, "disagree": 0, "too_close_to_tell": 3}, "mean_difference": 0.255, "mean_absolute_difference_as_percent_of_the_mean_size": 13.4, "mean_absolute_difference_in_changes_between_members_as_percent_of_their_mean_size": null}, "LDA against r²SCAN+rVV10": {"on_each_member's_sign": {"agree": 3, "disagree": 0}, "on_each_pair's_order": {"agree": 0, "disagree": 0, "too_close_to_tell": 3}, "mean_difference": 0.0327, "mean_absolute_difference_as_percent_of_the_mean_size": 1.7, "mean_absolute_difference_in_changes_between_members_as_percent_of_their_mean_size": null}, "one-shot HSE06 against r²SCAN+rVV10": {"on_each_member's_sign": {"agree": 3, "disagree": 0}, "on_each_pair's_order": {"agree": 0, "disagree": 0, "too_close_to_tell": 3}, "mean_difference": 0.198, "mean_absolute_difference_as_percent_of_the_mean_size": 10.4, "mean_absolute_difference_in_changes_between_members_as_percent_of_their_mean_size": null}, "HSE06 against r²SCAN+rVV10": {"on_each_member's_sign": {"agree": 3, "disagree": 0}, "on_each_pair's_order": {"agree": 0, "disagree": 0, "too_close_to_tell": 3}, "mean_difference": 0.195, "mean_absolute_difference_as_percent_of_the_mean_size": 10.3, "mean_absolute_difference_in_changes_between_members_as_percent_of_their_mean_size": null}}}, {"quantity": "the mean surface stress, in N/m", "methods_and_checks": ["Single points, in VASP unless another code is named, on r²SCAN+rVV10 structures that the learned potential PET-MAD searched, at 0 K with static nuclei. One-shot HSE06 is HSE06's energy and levels on r²SCAN+rVV10's orbitals, without self-consistency. It hasn't been checked against measurements. A search with twice the effort, from another seed, found a lower form, by over 0.02 J/m², in 3 of 34 films with an ending or moved ions that keep their phase. The largest gain was 0.09 J/m², or 8% of their mean surface energy. The records give the forms so found, but a film with no such start may have missed as much."], "members": [{"member": "HfO2", "note": "It was cut through a plane of cations, which left at least one face grooved or stepped, with its outer plane only partly filled. Its layers here are equal groups of cations in order of their heights as cut, and one may span two planes. It's so thin that our marks say little about its phase. It lies on another cut of the crystal than the one that breaks the fewest bonds, on which it ended higher or left its phase. Like films may lie on either cut, and a difference between them can be mainly due to that. The bare film that its change counts from lies on another cut of the crystal, so that change includes rearranging the film from one cut to the other. Its cut leaves two unlike faces.", "r²SCAN+rVV10": 0.01}, {"member": "ZrO2", "note": "It was cut through a plane of cations, which left at least one face grooved or stepped, with its outer plane only partly filled. Its layers here are equal groups of cations in order of their heights as cut, and one may span two planes. It's so thin that our marks say little about its phase. It lies on another cut of the crystal than the one that breaks the fewest bonds, on which it ended higher or left its phase. Like films may lie on either cut, and a difference between them can be mainly due to that. The bare film that its change counts from lies on another cut of the crystal, so that change includes rearranging the film from one cut to the other. Its cut leaves two unlike faces.", "r²SCAN+rVV10": 0.19}, {"member": "Hf0.5Zr0.5O2", "note": "It was cut through a plane of cations, which left at least one face grooved or stepped, with its outer plane only partly filled. Its layers here are equal groups of cations in order of their heights as cut, and one may span two planes. It's so thin that our marks say little about its phase. It lies on another cut of the crystal than the one that breaks the fewest bonds, on which it ended higher or left its phase. Like films may lie on either cut, and a difference between them can be mainly due to that. The bare film that its change counts from lies on another cut of the crystal, so that change includes rearranging the film from one cut to the other. Its cut leaves two unlike faces.", "r²SCAN+rVV10": 0.03}]}]}